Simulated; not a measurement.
{"formula": "K3Bi3PuS8", "space_group": "R-3m", "property": "orbital make-up of the electronic states", "method": {"name": "r²SCAN+rVV10, with Löwdin's projections of the states", "program": "our DFT code", "known_error": "In our tests on 61 crystals, our DFT code and VASP agreed within 0.05 eV on a centre and 1 point on a share nine times in ten, but another choice of orbitals often changes a share by 10 to 60% of itself, and typically moves a centre by 0.1 eV, or by 0.3 for an early metal's d and 0.7 for a metal's p."}, "notes": ["Our DFT code projects the states on free atoms' orbitals, made orthogonal by Löwdin's method, and our own script averages over energy, so counts and shares are approximate.", "A shell's centre is the mean energy of the middle 80% of its filled states, over all its element's atoms, and its marks are the means around their 10% and 90% points. Its count includes its share of the bonds, so a formally empty shell has one too.", "Energies are from the valence-band top, and states are counted down to −12 eV, or −17 for K 3p, Bi 6s, Bi 6p, Pu 6d and S 3p. A shell may have gaps between its marks, so its centre is a mean and needn't be a level. Weight in a distant band can pull a mark far out, and the centre too.", "In reality the 5f states of Pu are much changed by spin–orbit coupling and by correlation, which are left out, so their figures are only a rough guide.", "The shares of the highest filled and the lowest empty state are means over any states that are degenerate with them. Those within 0.3 eV can differ, since a flatter band nearby can outweigh that state.", "The rest of the states lies in shells that aren't named, such as most elements' outer s, or in no orbital, as between the atoms. Most metals' empty p shells aren't projected on, so their neighbours' counts and shares take in part of that weight.", "The d shell of Pu is wide enough to take in part of the neighbours' states, so its weight in the filled states can be too high.", "These states are calculated without spin–orbit coupling, which would split Bi 6p.", "The remaining notes are on the crystal's structure and ground state.", "A partly filled 5f shell has several states in r²SCAN, and a calculation can end in one that is up to 0.1 eV per atom above the lowest, with another gap and another ranking of the magnetic orders.", "r²SCAN puts the filled 5f levels of plutonium too high and the empty ones too low, so the real gap may be much wider than r²SCAN's.", "r²SCAN+rVV10 can choose the wrong magnetic order, or give one to a crystal that really has none."], "caution": "The crystal's structure or ground state is in some doubt; see the notes after the results.", "values": {"filled_shells": {"K 3p": {"electrons_per_atom": 6.0, "centre_eV": -13.11, "lower_mark_eV": -13.3, "upper_mark_eV": -12.7}, "Bi 6s": {"electrons_per_atom": 2.0, "centre_eV": -9.51, "lower_mark_eV": -13.0, "upper_mark_eV": -2.0}, "Bi 6p": {"electrons_per_atom": 2.1, "centre_eV": null, "lower_mark_eV": null, "upper_mark_eV": -2.2}, "Pu 6d": {"electrons_per_atom": 2.4, "centre_eV": null, "lower_mark_eV": null, "upper_mark_eV": -1.0}, "Pu 5f": {"electrons_per_atom": 5.1, "centre_eV": -1.02, "lower_mark_eV": -1.9, "upper_mark_eV": -0.1}, "S 3p": {"electrons_per_atom": 4.8, "centre_eV": -1.82, "lower_mark_eV": -3.7, "upper_mark_eV": -0.6}}, "shares_within_0.3_eV_of_the_valence_band_top_percent": {"S 3p": 59, "Pu 5f": 30, "Bi 6s": 7, "Pu 6d": 1, "the rest": 2}, "shares_within_0.3_eV_of_the_conduction_band_bottom_percent": {"Pu 5f": 77, "S 3p": 20, "the rest": 2}, "shares_of_the_highest_filled_state_percent": {"S 3p": 75, "Pu 5f": 12, "Bi 6s": 10, "the rest": 2}, "shares_of_the_lowest_empty_state_percent": {"Pu 5f": 83, "S 3p": 14, "Bi 6p": 1, "the rest": 3}}, "structure": {"cell": {"a": 8.115, "c": 22.317}, "sites": [["K", "9d", 0.5, 0, 0.5], ["Bi", "9e", 0.5, 0, 0], ["Pu", "3a", 0, 0, 0], ["S", "6c", 0, 0, 0.2622], ["S", "18h", 0.1597, 0.8403, 0.0678]], "relaxed_in": "r²SCAN+rVV10", "starting_structure": "a calculated one from the Alexandria database"}, "ground_state": {"method": "r²SCAN+rVV10", "program": "our DFT code", "energy_above_hull_meV_per_atom": 19, "magnetic_order": "antiferromagnetic", "kind_of_order_is_decided_in_this_method": false}, "notes_on_the_results": {"notes": ["Part of Bi 6p lies far down, among the s bands, which pull its lower mark down to −11.5 eV, and can pull its centre too, which comes out at −4.02 eV, so neither is given as a value.", "Part of Pu 6d lies far down, among the s bands, which pull its lower mark down to −12.2 eV, and can pull its centre too, which comes out at −4.75 eV, so neither is given as a value.", "The highest energy at which K 3p holds most of the states is −12.78 eV, with no empty range between that and the next filled states.", "The remaining notes are on the crystal's structure and ground state.", "The ground state's moments on plutonium are the spins alone, without the orbital moments that spin–orbit coupling brings. The real moments on plutonium, and their order, may be quite different, or they may vanish.", "The magnetic order is undecided, since the lowest states are too close to rank with confidence.", "The ground state's band edges weren't searched for again with spin–orbit coupling, so its gap with that may be too wide."]}, "run_times": {"this_property": ["Our DFT code, r²SCAN+rVV10 single point with density of states (30 atoms, 48 k-points, 320-point k-mesh for the density of states, spin-polarised): 6.7 min on 16 vCPUs (Intel Xeon)."]}}